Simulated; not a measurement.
{"formula": "MnCrF4", "space_group": "P2_1/c", "property": "infrared spectrum", "method": {"name": "r²SCAN+U (U = 1.7 eV on Mn and 1 eV on Cr), from the harmonic vibrations at Γ and the Born charges, with those charges from Berry phases, and with the electronic permittivity in HSE06", "program": "dft", "known_error": "In our tests of r²SCAN on 200 measured infrared and Raman lines of 41 crystals, half of the frequencies were within 1.6% and nine in ten within 7%, soft ones worst, but no intensity was compared with a measurement; none of those tests was on a magnet."}, "notes": ["In our tests HSE06's electronic permittivity was 5% below the measured one in MnO, and 7 to 25% below PBEsol+U's in four oxides.", "By symmetry, the optical modes are 6Ag + 6Bg, seen in Raman spectra alone; and 11Au + 10Bu, seen in infrared spectra alone.", "Only a few kinds of bond are examined in naming a mode's motion, so it may also stretch others.", "The lines are at their harmonic, transverse frequencies. Stability away from Γ wasn't calculated. Intensities are areas, averaged over directions and for a mole of the formula as it's written. A relative one has the largest as 100, and is null where symmetry forbids the line. Brackets give the direction of the field that is absorbed. Only the main shares of the kinetic energy are given.", "The remaining notes are on the crystal's structure and ground state.", "In our tests on five chlorides and bromides, the gap in r²SCAN with a U was up to 1.5 eV too narrow. We have tested no fluoride, whose gap may be several eV too narrow.", "r²SCAN+U can choose the wrong magnetic order, or give one to a crystal that really has none."], "caution": "Some of these results are doubtful; see the notes after them.", "values": {"infrared_active_lines": 21, "strongest_line_cm-1": 398, "its_intensity_km_per_mol": 262, "total_intensity_km_per_mol": 1512, "highest_polar_longitudinal_frequency_cm-1": 589, "lines": [{"frequency_cm-1": 48, "symmetry": "Ag", "relative_intensity": null, "raman_active": true, "kinetic_energy": "F 100%"}, {"frequency_cm-1": 75, "symmetry": "Au (∥ b)", "relative_intensity": 0, "raman_active": false, "kinetic_energy": "F 42%, Cr 31%, Mn 27%"}, {"frequency_cm-1": 83, "symmetry": "Bu (⊥ b)", "relative_intensity": 1, "raman_active": false, "kinetic_energy": "F 45%, Mn 27%, Cr 27%"}, {"frequency_cm-1": 118, "symmetry": "Bg", "relative_intensity": null, "raman_active": true, "kinetic_energy": "F 100%"}, {"frequency_cm-1": 124, "symmetry": "Au (∥ b)", "relative_intensity": 15, "raman_active": false, "kinetic_energy": "Mn 52%, F 25%, Cr 22%"}, {"frequency_cm-1": 134, "symmetry": "Bu (⊥ b)", "relative_intensity": 21, "raman_active": false, "kinetic_energy": "Mn 50%, F 27%, Cr 23%"}, {"frequency_cm-1": 155, "symmetry": "Ag", "relative_intensity": null, "raman_active": true, "kinetic_energy": "F 100%"}, {"frequency_cm-1": 158, "symmetry": "Au (∥ b)", "relative_intensity": 5, "raman_active": false, "kinetic_energy": "Cr 46%, Mn 38%, F 16%"}, {"frequency_cm-1": 162, "symmetry": "Bu (⊥ b)", "relative_intensity": 5, "raman_active": false, "kinetic_energy": "F 57%, Cr 28%, Mn 16%"}, {"frequency_cm-1": 171, "symmetry": "Au (∥ b)", "relative_intensity": 2, "raman_active": false, "kinetic_energy": "F 76%, Mn 21%"}, {"frequency_cm-1": 181, "symmetry": "Bu (⊥ b)", "relative_intensity": 24, "raman_active": false, "kinetic_energy": "F 57%, Mn 24%, Cr 19%"}, {"frequency_cm-1": 186, "symmetry": "Au (∥ b)", "relative_intensity": 20, "raman_active": false, "kinetic_energy": "F 52%, Cr 37%"}, {"frequency_cm-1": 198, "symmetry": "Bg", "relative_intensity": null, "raman_active": true, "kinetic_energy": "F 100%"}, {"frequency_cm-1": 210, "symmetry": "Au (∥ b)", "relative_intensity": 0, "raman_active": false, "kinetic_energy": "F 71%, Cr 21%"}, {"frequency_cm-1": 221, "symmetry": "Bu (⊥ b)", "relative_intensity": 28, "raman_active": false, "kinetic_energy": "F 54%, Cr 23%, Mn 22%"}, {"frequency_cm-1": 222, "symmetry": "Ag", "relative_intensity": null, "raman_active": true, "kinetic_energy": "F 100%"}, {"frequency_cm-1": 234, "symmetry": "Bg", "relative_intensity": null, "raman_active": true, "kinetic_energy": "F 100%"}, {"frequency_cm-1": 255, "symmetry": "Au (∥ b)", "relative_intensity": 0, "raman_active": false, "kinetic_energy": "Mn 61%, Cr 20%, F 19%", "motion": "stretches Mn–F"}, {"frequency_cm-1": 260, "symmetry": "Ag", "relative_intensity": null, "raman_active": true, "kinetic_energy": "F 100%", "motion": "stretches Mn–F"}, {"frequency_cm-1": 278, "symmetry": "Bu (⊥ b)", "relative_intensity": 7, "raman_active": false, "kinetic_energy": "F 38%, Mn 38%, Cr 24%"}, {"frequency_cm-1": 311, "symmetry": "Bg", "relative_intensity": null, "raman_active": true, "kinetic_energy": "F 100%", "motion": "stretches Mn–F and Cr–F"}, {"frequency_cm-1": 316, "symmetry": "Bu (⊥ b)", "relative_intensity": 82, "raman_active": false, "kinetic_energy": "F 76%", "motion": "stretches Mn–F"}, {"frequency_cm-1": 330, "symmetry": "Au (∥ b)", "relative_intensity": 38, "raman_active": false, "kinetic_energy": "F 76%", "motion": "stretches Mn–F"}, {"frequency_cm-1": 338, "symmetry": "Bu (⊥ b)", "relative_intensity": 50, "raman_active": false, "kinetic_energy": "Mn 48%, F 28%, Cr 25%", "motion": "stretches Mn–F"}, {"frequency_cm-1": 355, "symmetry": "Au (∥ b)", "relative_intensity": 11, "raman_active": false, "kinetic_energy": "F 50%, Mn 35%, Cr 15%", "motion": "stretches Mn–F"}, {"frequency_cm-1": 358, "symmetry": "Bg", "relative_intensity": null, "raman_active": true, "kinetic_energy": "F 100%", "motion": "stretches Mn–F"}, {"frequency_cm-1": 361, "symmetry": "Ag", "relative_intensity": null, "raman_active": true, "kinetic_energy": "F 100%", "motion": "stretches Cr–F"}, {"frequency_cm-1": 398, "symmetry": "Bu (⊥ b)", "relative_intensity": 100, "raman_active": false, "kinetic_energy": "F 65%, Cr 34%", "motion": "stretches Cr–F"}, {"frequency_cm-1": 405, "symmetry": "Au (∥ b)", "relative_intensity": 30, "raman_active": false, "kinetic_energy": "F 61%, Cr 37%", "motion": "stretches Cr–F"}, {"frequency_cm-1": 482, "symmetry": "Ag", "relative_intensity": null, "raman_active": true, "kinetic_energy": "F 100%", "motion": "stretches Cr–F and Mn–F"}, {"frequency_cm-1": 508, "symmetry": "Au (∥ b)", "relative_intensity": 70, "raman_active": false, "kinetic_energy": "F 70%, Cr 28%", "motion": "stretches Cr–F"}, {"frequency_cm-1": 510, "symmetry": "Bu (⊥ b)", "relative_intensity": 65, "raman_active": false, "kinetic_energy": "F 70%, Cr 28%", "motion": "stretches Cr–F"}, {"frequency_cm-1": 513, "symmetry": "Bg", "relative_intensity": null, "raman_active": true, "kinetic_energy": "F 100%", "motion": "stretches Cr–F and Mn–F"}]}, "structure": {"cell": {"a": 5.697, "b": 4.83, "c": 6.037, "beta": 109.39}, "sites": [["Mn", "2a", 0, 0, 0], ["Cr", "2d", 0.5, 0, 0.5], ["F", "4e", 0.1633, 0.186, 0.3437], ["F", "4e", 0.3364, 0.7068, 0.6189]], "relaxed_in": "r²SCAN+U (U = 1.7 eV on Mn and 1 eV on Cr)", "starting_structure": "a calculated one from the Alexandria database"}, "ground_state": {"method": "r²SCAN+U", "program": "dft", "energy_above_hull_meV_per_atom": 15, "magnetic_order": "antiferromagnetic"}, "notes_on_the_results": {"notes": ["The second strongest line, at 316 cm⁻¹, is 82% as strong as the strongest, so a small error could make them change places.", "The Born charges, as means over directions and each element's atoms, are 2.39 for Mn, 2.21 for Cr and −1.15 for F. A line's dipole needn't follow from the mean Born charges, since their principal values run from 1.77 to 2.56 for Cr and from −1.76 to −0.62 for F.", "The remaining notes are on the crystal's structure and ground state.", "The lowest calculated mixture of competing phases rests on the fitted energy of Cr, with which that metal's compounds are usually off by 0.1 eV for each of its atoms, and seldom by over 0.3. Alloys and other metal-rich compounds of Cr are left out in r²SCAN+U, and one of them might lower the mixture."]}, "run_times": {"this_property": ["r²SCAN+U finite-difference Γ-point phonons with their ground state (12 atoms, 100 k-points, spin-polarised): 10 min on 16 vCPUs (Intel Xeon).", "r²SCAN+U single point with Berry-phase polarisation, 19 runs (12 atoms, 150 k-points, spin-polarised): 9 to 39 s each on 16 vCPUs, summing to 7.2 min.", "HSE06 single point (12 atoms, 30 k-points, spin-polarised): 1.9 min on 16 vCPUs (Intel Xeon).", "HSE06 DFPT permittivity and Born charges with their ground state (12 atoms, 30 k-points, further k-points of its own for the field's response, spin-polarised): 11 min on 16 vCPUs (Intel Xeon).", "Together these used 8.0 vCPU-hours."]}}